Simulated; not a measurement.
{"formula": "C20H26O16Zn2", "space_group": "P-1", "property": "electric field gradients and quadrupole couplings", "method": {"name": "r²SCAN+rVV10", "program": "dft", "known_error": "In our tests on 74 crystals, 83 quadrupole couplings of various elements lay typically 10% from the measured ones, and within 25% four times in five, though small ones can be far off."}, "notes": ["The gradients are for atoms at rest. Vzz is the tensor's principal value of largest size. A coupling is the size of eQVzz/h, for the isotope's tabulated quadrupole moment Q (Stone, IAEA, INDC(NDS)-0833, 2021). A site's number counts its element's sites in the structure's order.", "Our tests had no ²H. Where water or a CH₃, NH₃ or NH₄ group turns, a measured coupling is an average, and can be far smaller.", "The remaining notes are on the crystal's structure and ground state.", "The gap in r²SCAN+rVV10 is typically 20 to 30% too narrow, by our tests."], "caution": "Some of these results are doubtful; see the notes after them.", "structure": {"cell": {"a": 7.463, "b": 8.517, "c": 9.755, "alpha": 68.81, "beta": 77.68, "gamma": 85.86}, "sites": [["Zn", "2i", 0.0336, 0.1458, 0.1134], ["H", "2i", 0.1035, 0.1258, 0.5595], ["H", "2i", 0.1724, 0.5813, 0.9759], ["H", "2i", 0.2554, 0.5138, 0.6967], ["H", "2i", 0.2828, 0.6057, 0.2282], ["H", "2i", 0.3162, 0.8908, 0.0787], ["H", "2i", 0.2473, 0.8074, 0.5998], ["H", "2i", 0.2969, 0.7385, 0.899], ["H", "2i", 0.2783, 0.887, 0.2434], ["H", "2i", 0.3724, 0.0609, 0.3874], ["H", "2i", 0.4144, 0.0375, 0.6422], ["H", "2i", 0.4362, 0.3056, 0.0259], ["H", "2i", 0.4383, 0.1138, 0.0851], ["H", "2i", 0.466, 0.7094, 0.5866], ["C", "2i", 0.1485, 0.1933, 0.802], ["C", "2i", 0.1599, 0.3063, 0.2595], ["C", "2i", 0.153, 0.2523, 0.5312], ["C", "2i", 0.1825, 0.3083, 0.6419], ["C", "2i", 0.1878, 0.3617, 0.382], ["C", "2i", 0.2413, 0.473, 0.6065], ["C", "2i", 0.2525, 0.5238, 0.3449], ["C", "2i", 0.2772, 0.5801, 0.4571], ["C", "2i", 0.3756, 0.8007, 0.5233], ["C", "2i", 0.4684, 0.9704, 0.4439], ["O", "2i", 0.0816, 0.164, 0.2984], ["O", "2i", 0.1283, 0.2613, 0.8999], ["O", "2i", 0.146, 0.0364, 0.8315], ["O", "2i", 0.1881, 0.6874, 0.8901], ["O", "2i", 0.2151, 0.3968, 0.1248], ["O", "2i", 0.2669, 0.9579, 0.141], ["O", "2i", 0.3362, 0.7421, 0.411], ["O", "2i", 0.479, 0.7884, 0.9644]], "relaxed_in": "r²SCAN+rVV10", "starting_structure": "a measured one from the Crystallography Open Database"}, "values": {"sites": {"Zn": {"Vzz_1e21_V_per_m2": -5.54, "asymmetry": 0.2, "Vzz_axis": "at 25° to its shortest bond (to O)", "isotope": "67Zn", "quadrupole_coupling_size_MHz": 16.4, "highest_NQR_line_MHz": 4.87}, "H1": {"Vzz_1e21_V_per_m2": 2.82, "asymmetry": 0.04, "isotope": "2H", "quadrupole_coupling_size_MHz": 0.195, "highest_NQR_line_MHz": 0.148}, "H2": {"Vzz_1e21_V_per_m2": 3.54, "asymmetry": 0.11, "isotope": "2H", "quadrupole_coupling_size_MHz": 0.244, "highest_NQR_line_MHz": 0.19}, "H3": {"Vzz_1e21_V_per_m2": 2.81, "asymmetry": 0.06, "isotope": "2H", "quadrupole_coupling_size_MHz": 0.194, "highest_NQR_line_MHz": 0.149}, "H4": {"Vzz_1e21_V_per_m2": 2.87, "asymmetry": 0.05, "isotope": "2H", "quadrupole_coupling_size_MHz": 0.198, "highest_NQR_line_MHz": 0.151}, "H5": {"Vzz_1e21_V_per_m2": 3.57, "asymmetry": 0.11, "isotope": "2H", "quadrupole_coupling_size_MHz": 0.247, "highest_NQR_line_MHz": 0.192}, "H6": {"Vzz_1e21_V_per_m2": 2.58, "asymmetry": 0.08, "isotope": "2H", "quadrupole_coupling_size_MHz": 0.178, "highest_NQR_line_MHz": 0.138}, "H7": {"Vzz_1e21_V_per_m2": 3.33, "asymmetry": 0.12, "isotope": "2H", "quadrupole_coupling_size_MHz": 0.23, "highest_NQR_line_MHz": 0.18}, "H8": {"Vzz_1e21_V_per_m2": 3.42, "asymmetry": 0.12, "isotope": "2H", "quadrupole_coupling_size_MHz": 0.236, "highest_NQR_line_MHz": 0.185}, "H9": {"Vzz_1e21_V_per_m2": 2.74, "asymmetry": 0.03, "isotope": "2H", "quadrupole_coupling_size_MHz": 0.189, "highest_NQR_line_MHz": 0.143}, "H10": {"Vzz_1e21_V_per_m2": 2.67, "asymmetry": 0.03, "isotope": "2H", "quadrupole_coupling_size_MHz": 0.184, "highest_NQR_line_MHz": 0.14}, "H11": {"Vzz_1e21_V_per_m2": 3.86, "asymmetry": 0.12, "isotope": "2H", "quadrupole_coupling_size_MHz": 0.267, "highest_NQR_line_MHz": 0.208}, "H12": {"Vzz_1e21_V_per_m2": 3.35, "asymmetry": 0.14, "isotope": "2H", "quadrupole_coupling_size_MHz": 0.232, "highest_NQR_line_MHz": 0.182}, "H13": {"Vzz_1e21_V_per_m2": 2.64, "asymmetry": 0.09, "isotope": "2H", "quadrupole_coupling_size_MHz": 0.182, "highest_NQR_line_MHz": 0.141}, "C1": {"Vzz_1e21_V_per_m2": 3.84, "asymmetry": 0.47}, "C2": {"Vzz_1e21_V_per_m2": 3.78, "asymmetry": 0.38}, "C3": {"Vzz_1e21_V_per_m2": 3.04, "asymmetry": 0.09}, "C4": {"Vzz_1e21_V_per_m2": 2.3, "asymmetry": 0.53}, "C5": {"Vzz_1e21_V_per_m2": 2.35, "asymmetry": 0.47}, "C6": {"Vzz_1e21_V_per_m2": 2.64, "asymmetry": 0.23}, "C7": {"Vzz_1e21_V_per_m2": 2.7, "asymmetry": 0.15}, "C8": {"Vzz_1e21_V_per_m2": -3.54, "asymmetry": 0.21}, "C9": {"Vzz_1e21_V_per_m2": 5.01, "asymmetry": 0.11}, "C10": {"Vzz_1e21_V_per_m2": -0.89, "asymmetry": 0.53}, "O1": {"Vzz_1e21_V_per_m2": 9.99, "asymmetry": 0.96, "isotope": "17O", "quadrupole_coupling_size_MHz": 6.18, "highest_NQR_line_MHz": 1.65}, "O2": {"Vzz_1e21_V_per_m2": -11.2, "asymmetry": 0.8, "isotope": "17O", "quadrupole_coupling_size_MHz": 6.95, "highest_NQR_line_MHz": 1.9}, "O3": {"Vzz_1e21_V_per_m2": -14.3, "asymmetry": 0.65, "isotope": "17O", "quadrupole_coupling_size_MHz": 8.84, "highest_NQR_line_MHz": 2.48}, "O4": {"Vzz_1e21_V_per_m2": -12.5, "asymmetry": 0.78, "isotope": "17O", "quadrupole_coupling_size_MHz": 7.74, "highest_NQR_line_MHz": 2.12}, "O5": {"Vzz_1e21_V_per_m2": -13.4, "asymmetry": 0.49, "isotope": "17O", "quadrupole_coupling_size_MHz": 8.31, "highest_NQR_line_MHz": 2.39}, "O6": {"Vzz_1e21_V_per_m2": -12.9, "asymmetry": 0.78, "isotope": "17O", "quadrupole_coupling_size_MHz": 7.99, "highest_NQR_line_MHz": 2.19}, "O7": {"Vzz_1e21_V_per_m2": 16.4, "asymmetry": 0.84, "isotope": "17O", "quadrupole_coupling_size_MHz": 10.2, "highest_NQR_line_MHz": 2.76}, "O8": {"Vzz_1e21_V_per_m2": -13.7, "asymmetry": 0.76, "isotope": "17O", "quadrupole_coupling_size_MHz": 8.5, "highest_NQR_line_MHz": 2.34}}}, "ground_state": {"method": "r²SCAN+rVV10", "program": "dft", "energy_above_hull_meV_per_atom": 138, "magnetic_order": "none"}, "notes_on_the_results": {"notes": ["Where the asymmetry is near 1, Vzz's sign and axis say little."]}, "run_times": {"this_property": ["r²SCAN+rVV10 single point with electric field gradients (64 atoms, 80 k-points): 29 s on 16 vCPUs (AMD EPYC)."]}}